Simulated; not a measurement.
{"formula": "FrMgSbTe3", "space_group": "P2_1/m", "property": "electric field gradients and quadrupole couplings", "method": {"name": "r²SCAN+rVV10", "program": "dft", "known_error": "In our tests on 74 crystals, 83 quadrupole couplings of various elements lay typically 10% from the measured ones, and within 25% four times in five, though small ones can be far off."}, "notes": ["The gradients are for atoms at rest. Vzz is the tensor's principal value of largest size. A coupling is the size of eQVzz/h, for the isotope's tabulated quadrupole moment Q (Stone, IAEA, INDC(NDS)-0833, 2021). A site's number counts its element's sites in the structure's order.", "Spin–orbit coupling is left out, which can move the gradients at and beside Sb and Te. In our tests it moved some heavy elements' by next to nothing, and Bi's in Bi₂Se₃ by over half.", "We haven't compared a gradient at Fr with measurement, so the known error doesn't cover it.", "The remaining notes are on the crystal's structure and ground state.", "Nearly all the compounds of Fr from which the hull is built are copies of like elements' compounds, so a missing competing phase is likelier than usual.", "The gap in r²SCAN+rVV10 is typically 20 to 30% too narrow, by our tests.", "With spin–orbit coupling a gap in r²SCAN+rVV10 is usually too narrow, so it needn't be nearer the real one than the gap without."], "caution": "Some of these results are doubtful; see the notes after them.", "structure": {"cell": {"a": 10.221, "b": 4.522, "c": 11.079, "beta": 111.22}, "sites": [["Fr", "2e", 0.2195, 0.25, 0.2542], ["Mg", "2e", 0.0867, 0.25, 0.616], ["Sb", "2e", 0.6698, 0.25, 0.1205], ["Te", "2e", 0.1238, 0.25, 0.8786], ["Te", "2e", 0.5262, 0.25, 0.8467], ["Te", "2e", 0.7968, 0.25, 0.4566]], "relaxed_in": "r²SCAN+rVV10", "starting_structure": "a guess, made by putting other elements into another crystal's structure, with its cell estimated from like compounds, by learned potentials and a fit to DFT's volumes"}, "values": {"sites": {"Fr": {"Vzz_1e21_V_per_m2": -10.9, "asymmetry": 0.68}, "Mg": {"Vzz_1e21_V_per_m2": 0.37, "asymmetry": 0.91, "isotope": "25Mg", "quadrupole_coupling_size_MHz": 1.79, "highest_NQR_line_MHz": 0.48}, "Sb": {"Vzz_1e21_V_per_m2": -7.22, "asymmetry": 0.12, "Vzz_axis": "towards a neighbouring Te", "isotope": "121Sb", "quadrupole_coupling_size_MHz": 94.8, "highest_NQR_line_MHz": 28.4}, "Te1": {"Vzz_1e21_V_per_m2": -18.2, "asymmetry": 0.6}, "Te2": {"Vzz_1e21_V_per_m2": 23.6, "asymmetry": 0.21}, "Te3": {"Vzz_1e21_V_per_m2": 3.8, "asymmetry": 0.31}}}, "ground_state": {"method": "r²SCAN+rVV10", "program": "dft", "energy_above_hull_meV_per_atom": 17, "magnetic_order": "none"}, "notes_on_the_results": {"notes": ["By Löwdin's projections, Sb's p orbital along the axis of Vzz holds 0.91 electrons, and the two across it 0.88 each on average. These counts move charge from anions to cations, so they compare only between sites with like neighbours, and to about 0.03 electron. In our tests an imbalance of under 0.2 electron followed the gradient poorly.", "Where the asymmetry is near 1, Vzz's sign and axis say little."]}, "run_times": {"this_property": ["r²SCAN+rVV10 single point with electric field gradients (12 atoms, 80 k-points): 33 s on 16 vCPUs (Intel Xeon).", "r²SCAN+rVV10 single point (12 atoms, 80 k-points): 35 s on 16 vCPUs (Intel Xeon).", "Together these used 18 vCPU-minutes."]}}